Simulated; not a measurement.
{"material": "rutile TiO₂ with 1 Al for Ti and 1 Cl for O in 16 formula units, in the lowest arrangement found, stress-free", "wanted": "its energy against competing phases", "series": ["rutile TiO₂ with 1 Al for Ti in 16 formula units, made neutral, in the lowest arrangement found, stress-free: what makes it neutral changes", "rutile TiO₂ with n times 1 Al for Ti and 1 Cl for O, in the lowest arrangement found, stress-free: the share changes", "rutile TiO₂ with 1 M for Ti and 1 Cl for O in 16 formula units, in the lowest arrangement found, stress-free: M changes"], "method": "Plane-wave PAW DFT in VASP 6.6.1 (a patched build, r10), at 0 K and without spin, in a neutral periodic cell, Ti₁₅AlO₃₁Cl. It has a cutoff of 600 eV, mostly the GW potentials, a correction for Pulay stress, and 8 k-points, moved a quarter of a step off Γ. The learned potential PET-MAD relaxed all 8 distinct arrangements of the added and missing atoms. It then searched for distortions from 178 shaken starts, and PBEsol relaxed its lowest 6 minima and went on from the lowest. The arrangements had two searches, of which the second and longer favoured symmetric ones, and replaced the first only if PBEsol put it 3 meV per formula unit lower. Each functional relaxed the atoms and the lattice itself, and went on downhill wherever a vibration at Γ was unstable, alone or with a strain, whose stiffness was taken from the learned potential. So only distortions with this cell's period were tried. Each other phase has its own search and relaxations, in a cell and on a k-mesh of its own. The α-PbO₂-type and brookite cells had no test of their vibrations in DFT. HSE06's energies are for the r²SCAN+rVV10 structures, as PBEsol's on a fine k-mesh plus the hybrid's change from it on a coarse one.", "definitions": "A formula unit is that of the undoped host, TiO₂, with its share of any added or missing atoms. Energies have no zero-point or thermal part, and no surfaces. A cell's framework is the bonds of the cations on Ti's sites, up to 1.3 times each one's mean length. The cell counts as its phase while it keeps most of the ideal framework's bonds, gains few others, and keeps roughly its shape, so it may be tilted, distorted, or rebuilt around a dopant. Coordinations are Hoppe's effective ones.", "known_errors": ["Against measurements, where the first method is judged by marks that were set beforehand.", "The enthalpy from undoped rutile to anatase, brookite and α-PbO₂-type TiO₂, in r²SCAN+rVV10, PBEsol, the LDA and HSE06: 3 changes are off by 169%, 287%, 240% and 305% of their mean size (mark 50%); the sign is right in 0, 0, 0 and 0 of 3 (mark 100%). That misses.", "Every method here puts undoped anatase, brookite and α-PbO₂-type TiO₂ below rutile, though all three are measured to lie above it.", "In four cases, finer k-meshes moved these energies by up to 1.5 meV per formula unit (6% of that difference), and HSE06's by up to 4 meV (1% of that one).", "A doped cell is one arrangement, and not an average over them. So the arrangement, and the cell's shape, can decide the sign of a change, and of a trend with the share.", "The learned potential slightly favours polar forms. Of the first 135 cells that were searched again from another seed, two ended lower, by 1 and 4 meV per formula unit. "], "the anatase phase's energy over the rutile one's, in meV per formula unit": {"r²SCAN+rVV10": 29.6, "PBEsol": -22.8, "LDA": 2.2, "HSE06": -50.1, "methods_agree_on_the_sign": "no"}, "the α-PbO₂-type phase's energy over the rutile one's, in meV per formula unit": {"r²SCAN+rVV10": -2.4, "PBEsol": 2.6, "LDA": -5.4, "HSE06": 17.0, "methods_agree_on_the_sign": "no"}, "the brookite phase's energy over the rutile one's, in meV per formula unit": {"r²SCAN+rVV10": -6.3, "PBEsol": -27.2, "LDA": -20.3, "HSE06": -28.6, "methods_agree_on_the_sign": "yes"}, "changes": {"from": "rutile TiO₂, stress-free", "the anatase phase's energy over the rutile one's, in meV per formula unit": {"r²SCAN+rVV10": 33.9, "PBEsol": 40.0, "LDA": 36.8, "HSE06": 41.2, "methods_agree_on_the_sign": "yes"}, "the α-PbO₂-type phase's energy over the rutile one's, in meV per formula unit": {"r²SCAN+rVV10": 24.2, "PBEsol": 25.0, "LDA": 23.1, "HSE06": 23.2, "methods_agree_on_the_sign": "yes"}, "the brookite phase's energy over the rutile one's, in meV per formula unit": {"r²SCAN+rVV10": 9.4, "PBEsol": 14.1, "LDA": 11.1, "HSE06": 12.2, "methods_agree_on_the_sign": "yes"}}, "each_phase_in_r²SCAN+rVV10": {"rutile": {"space_group": "Cm", "a_b_c_A": [4.62, 4.62, 2.954], "volume_per_formula_unit_A3": 31.52, "mean_bond_A_and_coordination": {"Ti": [1.945, 5.6], "Al": [1.901, 5.9]}, "framework's_bonds": {"ideal": 96, "lost": 0, "new": 0}, "largest_shift_from_an_ideal_site_A": 0.43, "HSE06_gap_eV": 3.52}, "anatase": {"space_group": "P1", "a_b_c_A": [3.757, 3.826, 9.517], "volume_per_formula_unit_A3": 34.2, "mean_bond_A_and_coordination": {"Ti": [1.945, 5.8], "Al": [1.884, 5.1]}, "framework's_bonds": {"ideal": 96, "lost": 0, "new": 0}, "largest_shift_from_an_ideal_site_A": 0.69, "HSE06_gap_eV": 3.66}, "α-PbO₂-type": {"space_group": "P1", "a_b_c_A": [4.563, 5.526, 4.9], "volume_per_formula_unit_A3": 30.87, "mean_bond_A_and_coordination": {"Ti": [1.937, 5.3], "Al": [1.895, 5.4]}, "framework's_bonds": {"ideal": 96, "lost": 0, "new": 0}, "largest_shift_from_an_ideal_site_A": 0.38, "HSE06_gap_eV": 4.14}, "brookite": {"space_group": "P1", "a_b_c_A": [9.205, 5.479, 5.124], "volume_per_formula_unit_A3": 32.29, "mean_bond_A_and_coordination": {"Ti": [1.94, 5.5], "Al": [1.896, 5.3]}, "framework's_bonds": {"ideal": 96, "lost": 0, "new": 0}, "largest_shift_from_an_ideal_site_A": 0.38, "HSE06_gap_eV": 3.97}}, "run_times": ["a search with the learned potential PET-MAD, 4 runs (48 atoms): 187 to 504 s each on 16 vCPUs (AMD EPYC).", "a search with the learned potential PET-MAD, 4 runs (48 atoms): 199 to 550 s each on 32 vCPUs (AMD EPYC, Intel Xeon).", "PBEsol relaxation in VASP, 22 runs (48 atoms): 158 to 1,236 s each on 32 vCPUs (AMD EPYC, Intel Xeon).", "PBEsol forces on displaced atoms in VASP, 25 runs (48 atoms): 1,061 to 3,337 s each on 32 vCPUs (AMD EPYC, Intel Xeon).", "r²SCAN+rVV10 relaxation in VASP, 7 runs (48 atoms): 561 to 1,698 s each on 32 vCPUs (AMD EPYC, Intel Xeon).", "PBEsol permittivity and Born charges by perturbation theory in VASP, 3 runs (48 atoms): 2,652 to 4,200 s each on 32 vCPUs (AMD EPYC).", "r²SCAN+rVV10 forces on displaced atoms in VASP, 17 runs (48 atoms): 714 to 2,133 s each on 32 vCPUs (AMD EPYC, Intel Xeon).", "r²SCAN+rVV10 relaxation under constant forces in VASP, 7 runs (48 atoms): 1,650 to 4,189 s each on 32 vCPUs (AMD EPYC, Intel Xeon).", "r²SCAN+rVV10 levels on a fine mesh in VASP (48 atoms): 1,325 s on 32 vCPUs (AMD EPYC).", "PBEsol relaxation under constant forces in VASP, 4 runs (48 atoms): 237 to 1,289 s each on 32 vCPUs (AMD EPYC, Intel Xeon).", "PBEsol levels on a fine mesh in VASP, 5 runs (48 atoms): 451 to 2,002 s each on 32 vCPUs (AMD EPYC, Intel Xeon).", "LDA relaxation in VASP, 5 runs (48 atoms): 102 to 1,341 s each on 32 vCPUs (AMD EPYC, Intel Xeon).", "LDA forces on displaced atoms in VASP, 10 runs (48 atoms): 218 to 1,939 s each on 32 vCPUs (AMD EPYC, Intel Xeon).", "LDA permittivity and Born charges by perturbation theory in VASP (48 atoms): 3,361 s on 32 vCPUs (AMD EPYC).", "LDA relaxation under constant forces in VASP, 4 runs (48 atoms): 288 to 1,328 s each on 32 vCPUs (AMD EPYC).", "LDA levels on a fine mesh in VASP (48 atoms): 960 s on 32 vCPUs (AMD EPYC).", "HSE06 single point in VASP, 4 runs (48 atoms): 1,342 to 1,903 s each on 32 vCPUs (AMD EPYC, Intel Xeon).", "dielectric-dependent hybrid single point in VASP (48 atoms): 2,049 s on 32 vCPUs (AMD EPYC)."]}